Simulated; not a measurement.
{"formula": "Yb5Co4Si14", "space_group": "P2_1/c", "property": "relaxed structure and formation energy", "method": {"name": "r²SCAN", "program": "our DFT code", "known_error": "On magnetic metals in our tests, it missed measured formation enthalpies by 0.08 eV per atom and volumes by 2% on average. Its competing phases and elements may have used any of our builds. Put on one zero, their energies agreed within 0.13 meV per atom in nine of ten, but about one magnetic run in fifty ended in another state."}, "notes": ["A learned potential took the relaxation's first steps, and DFT finished it. No distortion of lower symmetry was looked for, except any that an order of spins or orbitals brings, so the crystal may be unstable against one.", "The values with spin–orbit coupling rest on a further run, with no atom moved and the spins started along c. All the others leave it out. In our tests on six compounds, our DFT code and VASP differed by 0.01 eV per atom on average in the coupling's effect on the formation energy.", "The hull is built from a list of measured and predicted phases of these elements, in the same method. Most of those were relaxed by a learned potential and then loosely by DFT, which in a few left the potential's cell as it was.", "In our tests the cohesive energies of 22 transition metals missed by 0.4 eV per atom on average, and a compound carries its elements' errors in proportion.", "The states at the Fermi level are averaged over about 0.1 eV.", "A label such as Yb1 counts that element's sites, in the structure's order.", "The formation energy is relative to fcc Yb, ferromagnetic fcc Co (lower in r²SCAN than its usual form) and diamond Si.", "Our list of phases has no other structure of this formula, so none was compared.", "r²SCAN binds trivalent Yb too weakly, by about 0.6 eV for each Yb atom beyond its usual error, and divalent YbCl₂ by 0.4, in our tests against measurement. It also puts Yb's filled 4f levels too high, which narrows the gap of a compound of divalent Yb or closes it. r²SCAN puts the magnetic metals Cr, Fe and Co too low in energy beside many of their compounds, so one that has been made can seem unstable, most of all where that element is among its competing phases. In our tests, the formation energies of CoSb, Co₂P, Zr₂Co, HfCo₂, FeGe, FeSi and Cr₃Si lay about 0.1 to 0.2 eV per atom above measured ones, but those of Pt's alloys with Cr or Fe (CrPt₃, FePt, FePt₃ and Fe₃Pt) lay about as far below."], "caution": "Some of these results are doubtful; see the notes after them.", "structure": {"cell": {"a": 12.44, "b": 7.766, "c": 7.667, "beta": 98.47}, "sites": [["Yb", "2a", 0, 0, 0], ["Yb", "4e", 0.3612, 0.2455, 0.3427], ["Yb", "4e", 0.3617, 0.7489, 0.3374], ["Co", "4e", 0.0004, 0.6252, 0.872], ["Co", "4e", 0.2477, 1, 0.0589], ["Si", "4e", 0.0001, 0.1659, 0.3356], ["Si", "4e", 0.1734, 0.2279, 0.5499], ["Si", "4e", 0.174, 0.5074, 0.8149], ["Si", "4e", 0.1737, 0.7276, 0.0349], ["Si", "4e", 0.1741, 0.0073, 0.7685], ["Si", "4e", 0.4495, 0.4993, 0.1168], ["Si", "4e", 0.4363, 0.5005, 0.6065]], "relaxed_in": "r²SCAN", "before_relaxation": {"source": "a measured one from the Crystallography Open Database", "space_group": "P2_1/c", "cell": {"a": 12.255, "b": 7.754, "c": 7.673, "beta": 98.95}, "sites": [["Yb", "2a", 0, 0, 0], ["Yb", "4e", 0.3652, 0.2479, 0.3412], ["Yb", "4e", 0.3655, 0.7488, 0.339], ["Co", "4e", 0.0002, 0.6261, 0.8732], ["Co", "4e", 0.2502, 0.9999, 0.0611], ["Si", "4e", 0.0004, 0.1654, 0.3339], ["Si", "4e", 0.1783, 0.2259, 0.5507], ["Si", "4e", 0.1789, 0.5062, 0.8191], ["Si", "4e", 0.1791, 0.7258, 0.0406], ["Si", "4e", 0.1799, 0.0053, 0.7685], ["Si", "4e", 0.4396, 0.5008, 0.1105], ["Si", "4e", 0.441, 0.5003, 0.6093]]}}, "values": {"formation_energy_eV_per_atom": -0.531, "energy_above_hull_meV_per_atom": 29, "cohesive_energy_eV_per_atom": 4.63, "band_gap_eV": 0.0, "states_at_fermi_level_per_eV_per_atom": 0.73, "unenhanced_sommerfeld_coefficient_mJ_per_K2_per_mol_of_atoms": 1.73, "density_g_per_cm3": 6.77, "volume_Å3_per_atom": 15.92, "magnetic_order": "ferrimagnetic", "kind_of_order_is_decided_in_this_method": false, "net_moment_μB_per_formula_unit": 0.02, "formation_energy_with_spin_orbit_eV_per_atom": -0.548, "band_gap_with_spin_orbit_eV": 0.0, "dimensions_of_bonding": 3, "is_polar": false, "nearest_neighbours_Å": {"Co–Si": 2.26, "Si–Si": 2.33, "Yb–Si": 2.87}, "neighbours": {"Yb1": "12 Si (4 at 2.88, 6 at 3.00 and 2 at 3.01 Å) and 6 Co (2 at 3.01, 2 at 3.05 and 2 at 3.07 Å)", "Yb2 and Yb3": "10 Si at 2.87 to 3.18 Å and 2 Co at 3.06 to 3.08 Å", "Co1": "7 Si at 2.26 to 2.46 Å, 1 Co at 2.76 Å and 2 Yb at 3.01 and 3.07 Å", "Co2": "5 Si at 2.28 to 2.32 Å and 5 Yb at 3.05 to 3.08 Å", "Si1": "3 Co (1 at 2.26, 1 at 2.27 and 1 at 2.28 Å), 4 Si at 2.55 to 2.58 Å and 2 Yb at 2.88 Å", "Si2, Si3, Si4 and Si5": "2 Co at 2.28 to 2.46 Å, 3 Si at 2.40 to 2.58 Å and 3 Yb at 2.97 to 3.05 Å [2 more Si at 2.97 to 2.98 Å]", "Si6": "2 Si at 2.33 and 2.37 Å (111° apart) and 6 Yb at 2.89 to 3.03 Å", "Si7": "1 Co at 2.32 Å, 2 Si at 2.37 and 2.44 Å and 6 Yb at 2.87 to 3.18 Å"}, "shortest_distances_of_other_pairs_Å": {"Yb–Yb": 3.83}, "lowest_mixture_of_other_formulas": [{"formula": "YbCoSi3", "space_group": "I4mm", "share_of_atoms": 0.87, "formation_energy_eV_per_atom": -0.561, "structure_is_by_analogy": true}, {"formula": "YbSi2", "space_group": "I4_1/amd", "share_of_atoms": 0.13, "formation_energy_eV_per_atom": -0.557, "structure_is_from": "the Materials Project"}], "energy_above_that_mixture_meV_per_atom": 29}, "measured": ["Measured at an unlisted temperature: a = 12.255 Å, b = 7.754 Å, c = 7.673 Å and β = 98.95° (Salvador et al., Chemistry of Materials, 2005; COD 4000559). The relaxed volume is 1.7% larger. In the measured cell, the relaxed fractional coordinates put every atom within 0.13 Å of its measured place.", "Measured: volume 15.66 Å³/atom (diffraction)."], "notes_on_the_results": {"notes": ["The relaxed crystal is itself among the listed phases, one from the Materials Project, and the Materials Project or the COD lists a sample in its space group.", "The magnetic order is undecided, since the lowest states are too close to rank with confidence. DFT often gives a metal weak moments that the real one lacks, so this one's may not be real.", "Its states at the Fermi level have no value with spin–orbit coupling, since the ground state and the further runs with it and without it don't all have the same net moment, which may or may not be the coupling's doing."]}, "run_times": {"relaxation_and_ground_state": ["The learned potential PET-OMat, first guess at the structure, which DFT may not use (46 atoms): 11 s on 4 vCPUs (AMD EPYC).", "Our DFT code, r²SCAN single point, 22 runs: from 17 s (46 atoms, 48 k-points, light settings) to 11 min (92 atoms, 70 k-points, spin-polarised) on 16 vCPUs, summing to 75 min.", "Our DFT code, r²SCAN relaxation (46 atoms, 60 k-points, spin-polarised, 6 steps): 3.5 min on 16 vCPUs (AMD EPYC).", "Our DFT code, r²SCAN single point with band energies (92 atoms, 70 k-points, bands at 69 k-points, spin-polarised): 8.2 min on 16 vCPUs (AMD EPYC).", "Our DFT code, r²SCAN single point with density of states (92 atoms, 18 k-points, 144-point k-mesh for the density of states, spin-polarised): 3.1 min on 16 vCPUs (AMD EPYC).", "Our DFT code, r²SCAN+SOC single point with density of states (92 atoms, 18 k-points, 144-point k-mesh for the density of states): 15 min on 16 vCPUs (AMD EPYC).", "Together these used 28 vCPU-hours."]}}